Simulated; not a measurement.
{"series": "Al(N(CH3)2)2*, on the clean faces of conductors", "what_changes": "the face", "about": "These values are gathered from the members' own records, and the series may have further members that aren't given here. A pair of members is compared in the methods that have both. The methods disagree on it if two put it in opposite orders, each by more than any stated margin, and it's otherwise too close to tell if one is within that margin. Signs are counted likewise. A percentage is null where the mean size is within the margin. Agreement between methods doesn't show that they're right.", "quantities": [{"quantity": "the energy of Al(solid) + 4 CH4(g) + 2 NH3(g) → Al(N(CH3)2)2* + 5 H2(g), in eV", "methods_and_checks": ["Plane-wave PAW DFT. rev-vdW-DF2 made the structures and vibrations, from starts that learned potentials proposed, and r²SCAN+rVV10, optB88-vdW and RPBE are single points on those structures. optB88-vdW is close kin to rev-vdW-DF2, so their agreement shows little, and RPBE has no dispersion, so it binds large fragments too weakly. A star marks what is adsorbed. Each fragment is alone in its cell on a clean face, where a film that grows is crowded and rough. Energies are electronic, with no zero-point energy unless they say so. Against 9 binding energies of H, O and small molecules on Ru, Rh and Ir, derived from measurements, the mean absolute error was 0.33 eV (29% of the mean size) in rev-vdW-DF2, 0.49 (43%) in r²SCAN+rVV10, 0.33 (29%) in optB88-vdW and 0.29 (25%) in RPBE. In rev-vdW-DF2, all of them were too strong. RPBE's error is mostly that of NH₃ and two alkanes, which it binds too weakly or not at all. In rev-vdW-DF2, 7 differences between them of over 0.2 eV (0.61 on average) were 25% off, and 100% had the right sign. So rev-vdW-DF2 missed our pass mark (0.2 eV and 25%, with differences under 50% off and 85% right in sign). Trends between faces are barely tested. No measured case had a halogen, a precursor or a large ligand, or was on Mo or a compound. In all 26 whole reactions that were checked against tabulated enthalpies (of metal halides, carbonyls and RuO₄), all four methods put the way from the gaseous precursor to the film too far uphill, by a mean 1.6 to 1.9 eV a molecule (47% to 57% of the mean size). Their spread doesn't show this error, and how it's shared among the steps is unknown."], "members": [{"member": "Al₃Sc(111)", "rev-vdW-DF2": 1.86, "r²SCAN+rVV10": 2.31, "optB88-vdW": 1.57, "RPBE": 3.76}, {"member": "Al₃Ta(110)", "rev-vdW-DF2": 1.33, "r²SCAN+rVV10": 1.72, "optB88-vdW": 1.12, "RPBE": 3.41}, {"member": "Al₃Ti(110)", "rev-vdW-DF2": 1.1, "r²SCAN+rVV10": 1.49, "optB88-vdW": 0.88, "RPBE": 3.17}, {"member": "CoAl(110)", "rev-vdW-DF2": 1.13, "r²SCAN+rVV10": 1.58, "optB88-vdW": 0.85, "RPBE": 3.34}, {"member": "D0₂₃-ZrAl₃(110)", "rev-vdW-DF2": 1.09, "r²SCAN+rVV10": 1.5, "optB88-vdW": 0.88, "RPBE": 3.12}, {"member": "IrAl(110)", "rev-vdW-DF2": 0.46, "r²SCAN+rVV10": 0.76, "optB88-vdW": 0.15, "RPBE": 2.71}, {"member": "NiAl(100)", "rev-vdW-DF2": 0.81, "r²SCAN+rVV10": 1.15, "optB88-vdW": 0.56, "RPBE": 3.01}, {"member": "NiAl(110)", "rev-vdW-DF2": 1.3, "r²SCAN+rVV10": 1.61, "optB88-vdW": 1.02, "RPBE": 3.5}, {"member": "Ni₂Al₃(10-11)", "rev-vdW-DF2": 1.21, "r²SCAN+rVV10": 1.57, "optB88-vdW": 0.96, "RPBE": 3.38}, {"member": "RhAl(110)", "rev-vdW-DF2": 0.88, "r²SCAN+rVV10": 1.25, "optB88-vdW": 0.57, "RPBE": 3.12}, {"member": "RuAl(100)", "rev-vdW-DF2": 1.48, "r²SCAN+rVV10": 1.97, "optB88-vdW": 1.21, "RPBE": 3.63}, {"member": "RuAl(110)", "rev-vdW-DF2": 1.03, "r²SCAN+rVV10": 1.32, "optB88-vdW": 0.83, "RPBE": 3.55}, {"member": "γ-TiAl(110)", "rev-vdW-DF2": 1.0, "r²SCAN+rVV10": 1.35, "optB88-vdW": 0.76, "RPBE": 3.02}, {"member": "η₂-CuAl(001)", "rev-vdW-DF2": 0.9, "r²SCAN+rVV10": 1.24, "optB88-vdW": 0.58, "RPBE": 3.2}, {"member": "θ-CuAl₂(001)", "rev-vdW-DF2": 1.49, "r²SCAN+rVV10": 1.98, "optB88-vdW": 1.13, "RPBE": 3.54}, {"member": "θ-CuAl₂(101)", "rev-vdW-DF2": 1.73, "r²SCAN+rVV10": 2.0, "optB88-vdW": 1.53, "RPBE": 3.92}], "agreement": {"margin": 0.05, "all methods but RPBE": {"on_each_member's_sign": {"agree": 16, "disagree": 0}, "on_each_pair's_order": {"agree": 101, "disagree": 0, "too_close_to_tell": 19}}, "all methods": {"on_each_member's_sign": {"agree": 16, "disagree": 0}, "on_each_pair's_order": {"agree": 88, "disagree": 10, "too_close_to_tell": 22}}, "r²SCAN+rVV10 against rev-vdW-DF2": {"on_each_member's_sign": {"agree": 16, "disagree": 0}, "on_each_pair's_order": {"agree": 108, "disagree": 0, "too_close_to_tell": 12}, "mean_difference": 0.375, "mean_absolute_difference_as_percent_of_the_mean_size": 31.9, "mean_absolute_difference_in_changes_between_members_as_percent_of_their_mean_size": 19.8}, "optB88-vdW against rev-vdW-DF2": {"on_each_member's_sign": {"agree": 16, "disagree": 0}, "on_each_pair's_order": {"agree": 106, "disagree": 0, "too_close_to_tell": 14}, "mean_difference": -0.263, "mean_absolute_difference_as_percent_of_the_mean_size": 22.3, "mean_absolute_difference_in_changes_between_members_as_percent_of_their_mean_size": 13.8}, "RPBE against rev-vdW-DF2": {"on_each_member's_sign": {"agree": 16, "disagree": 0}, "on_each_pair's_order": {"agree": 95, "disagree": 9, "too_close_to_tell": 16}, "mean_difference": 2.16, "mean_absolute_difference_as_percent_of_the_mean_size": 183.9, "mean_absolute_difference_in_changes_between_members_as_percent_of_their_mean_size": 38.5}}}]}